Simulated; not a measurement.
{"formula": "Pd3InSn2", "space_group": "Cmcm", "property": "relaxed structure and formation energy", "method": {"name": "r²SCAN", "program": "dft", "known_error": "On alloys and other crystals with few anions or none in our tests, it missed measured formation enthalpies by 0.05 eV per atom and volumes by 1.5% on average. Its competing phases and elements may have used any of our builds. Put on one zero, their energies agreed within 0.13 meV per atom in nine of ten, but about one magnetic run in fifty ended in another state."}, "notes": ["A learned potential took the relaxation's first steps, and DFT finished it. No distortion of lower symmetry was looked for, except any that an order of spins or orbitals brings, so the crystal may be unstable against one.", "The values with spin–orbit coupling rest on a further run, with no atom moved. All the others leave it out.", "The hull is built from a list of measured and predicted phases of these elements, in the same method. Most of those were relaxed by a learned potential and then loosely by DFT, which in a few left the potential's cell as it was.", "In our tests the cohesive energies of 22 transition metals missed by 0.4 eV per atom on average, and a compound carries its elements' errors in proportion.", "The states at the Fermi level are averaged over about 0.1 eV.", "A label such as Pd1 counts that element's sites, in the structure's order.", "The formation energy is relative to fcc Pd (ferromagnetic in r²SCAN, unlike the real metal; the moments lower that metal by about 10 meV per Pd atom), tetragonal In and grey Sn.", "Our list of phases has no other structure of this formula, so none was compared.", "r²SCAN puts grey tin, the reference for Sn, about 0.1 eV per atom too far below white tin, the metal (against the real difference in Mehl et al., arXiv:2010.07168). So a metal's formation energy can be about 0.1 eV too high for each Sn atom, as our fit to measured intermetallics also finds, with a wide scatter. That changes its energy above the hull only where elemental Sn is a competing phase."], "structure": {"cell": {"a": 12.248, "b": 7.084, "c": 5.571}, "sites": [["Pd", "4a", 0, 0, 0], ["Pd", "8e", 0.3298, 0, 0], ["In", "4c", 0, 0.3379, 0.25], ["Sn", "8g", 0.1647, 0.8307, 0.25]], "relaxed_in": "r²SCAN", "before_relaxation": {"source": "a calculated one from the Alexandria database", "space_group": "Cmcm", "cell": {"a": 12.939, "b": 6.774, "c": 5.645}, "sites": [["Pd", "4a", 0, 0, 0], ["Pd", "8e", 0.3292, 0, 0], ["In", "4c", 0, 0.3577, 0.25], ["Sn", "8g", 0.1641, 0.8487, 0.25]]}}, "values": {"formation_energy_eV_per_atom": -0.495, "energy_above_hull_meV_per_atom": 31, "cohesive_energy_eV_per_atom": 4.03, "band_gap_eV": 0.0, "states_at_fermi_level_per_eV_per_atom": 0.44, "unenhanced_sommerfeld_coefficient_mJ_per_K2_per_mol_of_atoms": 1.03, "density_g_per_cm3": 9.23, "volume_Å3_per_atom": 20.14, "magnetic_order": "none", "formation_energy_with_spin_orbit_eV_per_atom": -0.49, "band_gap_with_spin_orbit_eV": 0.0, "states_at_fermi_level_with_spin_orbit_per_eV_per_atom": 0.44, "dimensions_of_bonding": 3, "is_polar": false, "nearest_neighbours_Å": {"Pd–Sn": 2.73, "Pd–In": 2.76}, "neighbours": {"Pd1": "4 Sn at 2.73 Å, 2 In at 2.77 Å and 2 Pd at 2.79 Å", "Pd2": "4 Sn at 2.73 Å, 2 In at 2.76 Å and 2 Pd at 2.79 Å", "In": "6 Pd (4 at 2.76 and 2 at 2.77 Å)", "Sn": "6 Pd at 2.73 Å"}, "shortest_distances_of_other_pairs_Å": {"In–In": 3.61, "In–Sn": 3.64, "Sn–Sn": 3.67}, "lowest_mixture_of_other_formulas": [{"formula": "PdSn", "space_group": "Pnma", "share_of_atoms": 0.667, "formation_energy_eV_per_atom": -0.503, "structure_is_from": "the Materials Project"}, {"formula": "Pd13In9", "space_group": "P-3m1", "share_of_atoms": 0.175, "formation_energy_eV_per_atom": -0.588, "structure_is_by_analogy": true}, {"formula": "Pd2In3", "space_group": "P-3m1", "share_of_atoms": 0.159, "formation_energy_eV_per_atom": -0.556, "structure_is_from": "the Materials Project"}], "energy_above_that_mixture_meV_per_atom": 31}, "notes_on_the_results": {"notes": ["The relaxed crystal is itself among the listed phases, one from Alexandria.", "No lower state came from starting with parallel spins."]}, "run_times": {"relaxation_and_ground_state": ["The learned potential PET-MAD, first guess at the structure, which DFT may not use (12 atoms): 12 s on 4 vCPUs (AMD EPYC).", "r²SCAN single point, 3 runs (12 atoms): from 17 s (175 k-points, light settings) to 33 s (360 k-points) on 4 vCPUs (AMD EPYC), summing to 69 s.", "r²SCAN single point, 2 runs (12 atoms, 175 k-points, spin-polarised, light settings): 8 to 9 s each on 16 vCPUs (AMD EPYC).", "r²SCAN relaxation (12 atoms, 160 k-points, 5 steps): 8 s on 16 vCPUs (AMD EPYC).", "r²SCAN single point with band energies (12 atoms, 192 k-points, bands at 166 k-points): 10 s on 16 vCPUs (AMD EPYC).", "r²SCAN single point with density of states (12 atoms, 90 k-points, 720-point k-mesh for the density of states): 8 s on 16 vCPUs (AMD EPYC).", "r²SCAN+SOC single point with density of states (12 atoms, 90 k-points, 720-point k-mesh for the density of states): 39 s on 16 vCPUs (AMD EPYC).", "Together these used 27 vCPU-minutes."]}}